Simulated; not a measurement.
{"subject": "Si₃Ge with Sb on 4.17% of the Si sites (1.5×10²¹ cm⁻³)", "series": ["Dopants on 4.17% of the Si sites of Si₃Ge (1.5×10²¹ cm⁻³)", "Sb on Si in Si₃Ge"], "host": {"name": "Si₃Ge", "space_group": "P-4m2", "conventional_vectors_ang": {"a": [0.0, -3.886, 0.0], "b": [3.886, 0.0, 0.0], "c": [0.0, 0.0, 5.493]}, "about": "Its lattice was relaxed beforehand in our DFT code, with r²SCAN. It's an ordered model of an alloy whose real crystals are usually disordered.", "conduction_edge_at": "M", "valence_edge_at": "Γ"}, "cell": {"about": "One neutral dopant in a periodic cell with the undoped lattice, so the dopants form an ordered array, all of them substitutional, with no pairs, clusters or compensating defects. It doesn't show whether so much can be dissolved, or how much of it would be active in a real sample. In particular, one neutral dopant can't form a negative DX centre by taking another's electron.", "formula": "Ge8Si23Sb", "nearest_dopants_apart_ang": 9.5, "vectors_ang": [[0.0, 7.771, 5.493], [7.771, 0.0, -5.493], [0.0, 7.771, -5.493]]}, "structure": {"method": "r²SCAN in VASP 6.6.1 (our patched build), on a k-mesh of 3×3×3, through Γ, with our own optimiser. PBEsol first relaxed 12 starts with no symmetry in a cell of 64 atoms: the dopant on each of the 2 distinct sites, and on the best one or two, with its neighbours moved out or in, with a bond broken in either of two ways, and shaken. r²SCAN then relaxed the lowest few there, each with the symmetry that it nearly had, and the best once more with no symmetry and a bond stretched. The lowest, and up to three others that might be lower at this concentration, were then relaxed in this cell. A form with less symmetry is taken only if it's lower by about 0.03 eV. In r²SCAN, a dopant whose valence differs from the replaced atom's began with a moment, and unless one is given lost it, or was lower without it. A hybrid's own relaxation, which wasn't run, might trap a carrier that this leaves free.", "site": "Si 2g, beside 2 Si and 2 Ge", "point_group": "mm2", "keeps_the_site's_symmetry": true, "dopant's_move_ang": 0.01, "bonds_ang": ["Si 2.566", "Si 2.566", "Ge 2.610", "Ge 2.610"], "the_replaced_atom's_bonds_ang": ["Si 2.362", "Si 2.362", "Ge 2.396", "Ge 2.396"], "atoms_near_the_dopant_ang": ["Sb 0.000 0.000 0.000", "Si 2.106 0.000 1.464", "Si -2.106 0.000 1.464", "Ge 0.000 -2.120 -1.522", "Ge 0.000 2.120 -1.522", "Si 1.955 -1.969 2.718", "Si -1.955 1.969 2.718", "Si 1.955 1.969 2.718", "Si -1.955 -1.969 2.718", "Si 0.000 3.927 0.029", "Si 3.927 0.000 -0.002", "Si 0.000 -3.927 0.029", "Si -3.927 0.000 -0.002", "Si -1.977 -1.952 -2.834", "Si 1.977 -1.952 -2.834", "Si -1.977 1.952 -2.834", "Si 1.977 1.952 -2.834"], "other_forms": [{"energy_over_it_eV": 0.11, "site": "Si 1c, beside 4 Si", "point_group": "-42m", "keeps_the_site's_symmetry": true, "dopant's_move_ang": 0.0, "bonds_ang": ["Si 2.565", "Si 2.565", "Si 2.565", "Si 2.565"]}], "notes": ["Another site or form lies close, and the other methods might prefer it."]}, "lattice_strain": {"method": "r²SCAN in VASP 6.6.1 (our patched build): the doped cell's stress, less the undoped cell's and corrected for the plane waves' cutoff and the forces left on its atoms, over the host's stiffness. This is the strain that would free the cell, to first order, averaged over the dopant's orientations. It includes the free carriers' own effect. The bands below are at the undoped lattice, and the gap's further change is the undoped host's under this strain, in r²SCAN.", "known_error": "Against measured lattices, for 17 dopants in Si, Ge, diamond, GaAs, GaSb and two oxides, the median error in the strain over the dopants' density was 0.25 Å³, or 9%, with every sign right, which passed our check. In those oxides, Nb's in SrTiO₃ was 1% too large, and Sn's in In₂O₃ 37% too small. It has no layered host. ", "mean_linear_strain_percent": 0.521, "by_axis_percent": {"across c": 0.502, "along c": 0.558}, "linear_strain_over_the_dopants'_density_ang3": 3.46, "gap's_further_change_eV": 0.028}, "bands": {"method": "Each method is a self-consistent run in VASP 6.6.1 (our patched build) on the structure above, with a Gaussian smearing of 0.08 eV and no spin–orbit coupling. Our own script unfolds its orbitals by projecting them on the host's Bloch states. A doped cell's band edge is where most of the weight of the host's edge state has gone, so the dopant's own states may lie in the gap beyond it. Where the dopant splits degenerate states, an edge or valley is the mean of those that fold onto one k-point of the cell. Changes are from the same cell with no dopant, and an edge's own shift is against the mean potential at the cores of the host's atoms beyond the dopant's neighbours. A share on an atom is that of the weight within all the atoms' spheres. Carriers count as free where over half of their orbital (or 35%, if that gives a whole number of them) lies on the host's few states nearest the edge, or nearly all on its nearest dozen, and the edge itself holds some. Two filled orbitals that share one such state evenly count as one. The plane waves reach 330 eV, with the PAW files Ge_GW, Sb_GW and Si_GW. The undoped host's Fermi surface for that many carriers comes from fine k-meshes of its primitive cell, in the same method, at 0 K, and gives the rigid bands' values. The unfolded band's shift and slope at 4 pairs of k-points then give the values with the dopant, and those with the same carriers in a uniform background in its place. Those points lie away from the array's Bragg planes, on HSE06's surface for the nearest of 0.5, 1, 2 or 3 carriers in the cell. An ordered array also slows an orbital just by mixing in the host's states that it folds nearby, as a random alloy wouldn't. So the slope is divided by that which the same mixture of up to 14 of the nearest would have in the rigid bands. The Fermi level and the edges keep the array's repulsion between those states, except among nearly level ones, whose mean is taken. The optical mass is ne²/ε₀ωp², with ωp unscreened, so a measured plasma edge lies lower by about √ε∞. It has no enhancement by phonons. None of these functionals has the carriers' dynamical screening, which narrows a real doped crystal's gap, and only the hybrid has part of their exchange.", "known_error": "The masses missed our check against measured plasma energies: for 10 pairs of host and dopant, HSE06's median error was 32%, and the meta-GGAs' 19 to 34%. In HSE06, Mo in In₂O₃ got no mass, and counts as a miss. P in Ge was within 1%, Sn in In₂O₃ about 10% too light, C in GaAs 45% too heavy, and Nb in SrTiO₃ 65% too light. Two labs' masses for Al in ZnO themselves differ by a factor of 1.8. The rise of the absorption edge, or of the Fermi level over the valence edge, missed our check: for 10 donors in oxides and GaN, HSE06's was always above the measured one, by a median of 0.24 eV, or 82%, and the meta-GGAs' by 0.23 to 0.29 eV. It had the right order in 39 of the 41 pairs of one lab's samples that differ by over 0.05 eV. The gap's narrowing by carriers missed our check: for Si in β-Ga₂O₃ and Zn in GaAs, HSE06 gave only about 12% of that inferred from measurements, and the meta-GGAs about 5%. In our tests on F in ZnO and Al in Si, a cutoff of 620 eV with finer grids moved the meta-GGAs' change of gap, Fermi level and mass by at most 1%. For Al in 54 atoms of Si, a finer k-mesh moved HSE06's by 3%, 1% and under 1%. The array's shape matters. For 147 dopants in two shapes of cell, scaled to one concentration, r²SCAN's change of gap differed by a median of 0.012 eV (28% of it), and for one in ten by over 0.04 eV, or more than its own size. Between two shapes of cell, for 120 donors and acceptors in r²SCAN, the dopant's effect on the Fermi level differed by a median of 0.006 eV (2% of its depth), and for one in ten by over 0.04 eV (9%). Its effect on the mass differed by under 4% of the mass for nine in ten. ", "HSE06, a screened hybrid": {"k_mesh": "2×2×2, shifted off Γ", "spin": "It was run without spin.", "outcome": "Each dopant gives 1 free electron to the host's conduction band, or 1.5×10²¹ cm⁻³.", "undoped_gap_eV": 0.905, "gap_change_eV": -0.069, "conduction_edge": {"shift_eV": -0.143, "weight_kept_percent": 98, "on_the_dopant_percent": 5.2}, "valence_edge": {"shift_eV": -0.074, "weight_kept_percent": 98, "on_the_dopant_percent": 6.1}, "next_valleys": [{"band": "conduction", "at": "0.33 of the way from Γ to Z", "from_the_edge_when_undoped_eV": 0.18, "change_eV": -0.005}], "free_electrons": {"with_the_dopant": {"fermi_level_above_the_conduction_edge_eV": 0.534, "fermi_level_above_the_valence_edge_eV": 1.37, "optical_mass_in_electron_masses": 0.441, "unscreened_plasma_energy_eV": 2.17}, "undoped_in_a_uniform_background": {"gap_change_eV": -0.058, "fermi_level_above_the_conduction_edge_eV": 0.549, "optical_mass_in_electron_masses": 0.437, "unscreened_plasma_energy_eV": 2.18}, "undoped_with_rigid_bands": {"fermi_level_above_the_conduction_edge_eV": 0.54, "optical_mass_in_electron_masses": 0.445, "optical_mass_by_axis": {"across c": 0.434, "along c": 0.469}, "unscreened_plasma_energy_eV": 2.16, "states_at_the_fermi_level_per_eV_cm3": 6.8e+21}}, "band_at_the_fermi_surface": {"slope_over_the_undoped_band's": 1.01, "at_each_pair_of_k_points": [1.03, 0.98, 1.01, 1.02], "with_only_the_seven_nearest_put_down_to_the_array": 1.01, "with_the_array's_own_slowing": 1.0, "weight_kept_percent": 96, "on_the_dopant_percent": 8.3, "mostly_in_its_shell": "p", "on_the_replaced_atom_when_undoped_percent": 3.0}}, "r²SCAN, a meta-GGA": {"k_mesh": "6×6×6, shifted off Γ", "spin": "It was run without spin.", "outcome": "Each dopant gives 1 free electron to the host's conduction band, or 1.5×10²¹ cm⁻³.", "undoped_gap_eV": 0.553, "gap_change_eV": -0.011, "conduction_edge": {"shift_eV": -0.092, "weight_kept_percent": 96, "on_the_dopant_percent": 4.8}, "valence_edge": {"shift_eV": -0.08, "weight_kept_percent": 97, "on_the_dopant_percent": 6.0}, "next_valleys": [{"band": "conduction", "at": "0.33 of the way from Γ to Z", "from_the_edge_when_undoped_eV": 0.189, "change_eV": -0.02}], "free_electrons": {"with_the_dopant": {"fermi_level_above_the_conduction_edge_eV": 0.516, "fermi_level_above_the_valence_edge_eV": 1.057, "optical_mass_in_electron_masses": 0.464, "unscreened_plasma_energy_eV": 2.12}, "undoped_in_a_uniform_background": {"gap_change_eV": -0.006, "fermi_level_above_the_conduction_edge_eV": 0.534, "optical_mass_in_electron_masses": 0.459, "unscreened_plasma_energy_eV": 2.13}, "undoped_with_rigid_bands": {"fermi_level_above_the_conduction_edge_eV": 0.539, "optical_mass_in_electron_masses": 0.459, "optical_mass_by_axis": {"across c": 0.445, "along c": 0.491}, "unscreened_plasma_energy_eV": 2.13, "states_at_the_fermi_level_per_eV_cm3": 7e+21}, "rigid_bands'_change_with_spin_orbit_coupling": {"fermi_level's_depth_eV": 0.0, "optical_mass_percent": 0}}, "band_at_the_fermi_surface": {"slope_over_the_undoped_band's": 0.99, "at_each_pair_of_k_points": [0.99, 0.96, 1.0, 1.0], "with_only_the_seven_nearest_put_down_to_the_array": 0.99, "with_the_array's_own_slowing": 0.98, "weight_kept_percent": 96, "on_the_dopant_percent": 8.2, "mostly_in_its_shell": "p", "on_the_replaced_atom_when_undoped_percent": 3.0}}, "TASK, a meta-GGA made for band gaps": {"k_mesh": "6×6×6, shifted off Γ", "spin": "It was run without spin.", "outcome": "Each dopant gives 1 free electron to the host's conduction band, or 1.5×10²¹ cm⁻³.", "undoped_gap_eV": 0.756, "gap_change_eV": -0.046, "conduction_edge": {"shift_eV": -0.13, "weight_kept_percent": 97, "on_the_dopant_percent": 4.9}, "valence_edge": {"shift_eV": -0.085, "weight_kept_percent": 98, "on_the_dopant_percent": 5.9}, "next_valleys": [{"band": "conduction", "at": "0.33 of the way from Γ to Z", "from_the_edge_when_undoped_eV": 0.254, "change_eV": -0.01}], "free_electrons": {"with_the_dopant": {"fermi_level_above_the_conduction_edge_eV": 0.595, "fermi_level_above_the_valence_edge_eV": 1.306, "optical_mass_in_electron_masses": 0.457, "unscreened_plasma_energy_eV": 2.13}, "undoped_in_a_uniform_background": {"gap_change_eV": -0.044, "fermi_level_above_the_conduction_edge_eV": 0.622, "optical_mass_in_electron_masses": 0.449, "unscreened_plasma_energy_eV": 2.15}, "undoped_with_rigid_bands": {"fermi_level_above_the_conduction_edge_eV": 0.611, "optical_mass_in_electron_masses": 0.452, "optical_mass_by_axis": {"across c": 0.436, "along c": 0.487}, "unscreened_plasma_energy_eV": 2.14, "states_at_the_fermi_level_per_eV_cm3": 6.1e+21}}, "band_at_the_fermi_surface": {"slope_over_the_undoped_band's": 0.99, "at_each_pair_of_k_points": [0.98, 0.95, 1.0, 1.01], "with_only_the_seven_nearest_put_down_to_the_array": 0.98, "with_the_array's_own_slowing": 0.98, "weight_kept_percent": 96, "on_the_dopant_percent": 8.2, "mostly_in_its_shell": "p", "on_the_replaced_atom_when_undoped_percent": 3.0}}, "LAK, a meta-GGA made for gaps and bonding": {"k_mesh": "6×6×6, shifted off Γ", "spin": "It was run without spin.", "outcome": "Each dopant gives 1 free electron to the host's conduction band, or 1.5×10²¹ cm⁻³.", "undoped_gap_eV": 0.929, "gap_change_eV": -0.031, "conduction_edge": {"shift_eV": -0.103, "weight_kept_percent": 99, "on_the_dopant_percent": 5.7}, "valence_edge": {"shift_eV": -0.073, "weight_kept_percent": 99, "on_the_dopant_percent": 6.0}, "next_valleys": [{"band": "conduction", "at": "0.33 of the way from Γ to Z", "from_the_edge_when_undoped_eV": 0.156, "change_eV": -0.013}], "free_electrons": {"with_the_dopant": {"fermi_level_above_the_conduction_edge_eV": 0.482, "fermi_level_above_the_valence_edge_eV": 1.38, "optical_mass_in_electron_masses": 0.477, "unscreened_plasma_energy_eV": 2.09}, "undoped_in_a_uniform_background": {"gap_change_eV": 0.001, "fermi_level_above_the_conduction_edge_eV": 0.492, "optical_mass_in_electron_masses": 0.472, "unscreened_plasma_energy_eV": 2.1}, "undoped_with_rigid_bands": {"fermi_level_above_the_conduction_edge_eV": 0.499, "optical_mass_in_electron_masses": 0.472, "optical_mass_by_axis": {"across c": 0.455, "along c": 0.507}, "unscreened_plasma_energy_eV": 2.1, "states_at_the_fermi_level_per_eV_cm3": 7.3e+21}}, "band_at_the_fermi_surface": {"slope_over_the_undoped_band's": 0.99, "at_each_pair_of_k_points": [0.98, 0.96, 1.0, 1.0], "with_only_the_seven_nearest_put_down_to_the_array": 0.98, "with_the_array's_own_slowing": 0.98, "weight_kept_percent": 96, "on_the_dopant_percent": 8.6, "mostly_in_its_shell": "p", "on_the_replaced_atom_when_undoped_percent": 3.0}}, "agreement": "The methods agree on the number of free carriers. At the undoped lattice the gap narrows in HSE06, r²SCAN, TASK and LAK. Against the rigid bands', the optical mass changes by no more than 8% in HSE06, r²SCAN, TASK and LAK."}, "repeat_in_a_second_code": {"method": "This case was drawn to be run in PBEsol in both VASP and Quantum ESPRESSO 7.5 (PseudoDojo's norm-conserving potentials, at 90 Ry), on the same structure and k-points. That tests the programs and potentials, and not the functional or our unfolding, since both take VASP's weights. Nor are these strains predictions, as the atoms aren't at rest in PBEsol.", "gap_change_eV": {"VASP": 0.018, "Quantum ESPRESSO": 0.021}, "conduction_band's_slope_over_the_undoped_one's": {"VASP": 0.992, "Quantum ESPRESSO": 0.99, "difference_percent": 0}, "scattering_potential_for_electrons_eV_ang3": {"VASP": 0, "Quantum ESPRESSO": 0}, "linear_strain_over_the_dopants'_density_ang3": {"VASP": 3.17, "Quantum ESPRESSO": 3.13, "difference_percent": -1}}, "run_times": ["PBEsol bands of the doped cell in Quantum ESPRESSO (32 atoms): 318 s on 32 vCPUs (AMD EPYC).", "PBEsol bands of the undoped cell in Quantum ESPRESSO (32 atoms): 286 s on 32 vCPUs (AMD EPYC)."]}